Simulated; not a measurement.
{"property": "how strain changes a hop's barrier", "host": "rock-salt ZrN", "formula": "ZrN", "defect": "In on a site of Zr paired with a vacancy of Zr", "symbol": "In_Zr–v_Zr", "method": "Plane-wave PAW DFT, in a supercell of 128 sites with 4×4×4 k-points, Methfessel–Paxton smearing of 0.2 eV and the defect's own symmetry, at 0 K and without vibrations, dispersion or spin–orbit coupling. The starts are the lowest form and the highest saddle of the lowest path for long-range travel that a search with elastic bands had found in r²SCAN, without strain and with an older build. That path keeps the vacancy within 4.6 Å of the guest. PBEsol relaxed the atoms to 0.005 eV/Å without strain, and to 0.01 at each strain of the series. The saddle, to twice those forces, came from a minimum-mode search on 2×2×2 k-points that tested its curvature and order once but not its ends, and was mostly followed by relaxations across that mode and our own Newton steps along it. r²SCAN and RPBE each moved the atoms again, without strain. Each method has its own lattice and elastic constants, and its cutoff's middle is 510 eV in PBEsol, 570 eV in r²SCAN and 510 eV in RPBE. Each relaxed cell was searched for lower electronic states of that symmetry. A strained one starts from the unstrained structure and magnetic order, so another form may come lower under strain. Dipoles come from the stress less the perfect supercell's, averaged over the defect's own symmetry.", "known_error": "This kind missed its check against measurements. The main methods missed five measured migration volumes, all small and four of them in metals, by 93% of their mean size on average, and one in its sign. PBEsol came within 15% on average of ten activation volumes of diffusion in Cu, Ag, Au and Al, but those are mostly the vacancy's formation. Five interstitials' anisotropies at rest in bcc metals came within 4% on average, though four were measured only as one range. No compound or saddle's anisotropy was checked. The k-mesh suits the barrier and the migration volume, in which its error mostly cancels, but is coarse for each state's own relaxation volume and dipole. ", "definitions": "Strain and stress are positive in tension. The conventional cell's a lies along x and its b in the plane of x and y, and tensors are listed as xx, yy, zz, yz, xz and xy. The elastic dipole is minus the formation energy's slope in the strain, with the atoms' chemical potentials fixed. The relaxation volume is that energy's slope in the pressure, where 1 Å³ is 6.24 meV/GPa. It's the crystal's change of volume at a fixed number of sites. An atom's listed neighbours are only its nearest, and may leave out bonds that are over about a tenth longer. So these volumes and the series leave out the new site that a vacancy's atom may take elsewhere, which its formation volume and enthalpy would include. The barrier is the saddle's energy over the lowest form's, which needn't lie beside it, and leaves out the defect's formation. The migration dipole is the saddle's less the mean over the lowest form's orientations, and a positive migration volume means that pressure raises the barrier. Under biaxial strain the crystal is a film on the named plane with a free face, and under uniaxial stress a bar along the named direction with free sides, both by linear elasticity. Slopes are for the printed orientation under each equivalent plane or direction. The series takes at each sign the one that lowers the energy most, as if the defect could turn, and does so for the form and the saddle separately, so it gives the easiest copy of this hop, which needn't be enough for long-range travel. The barrier's slopes hold only while a strain splits the lowest form's orientations by less than kT.", "notes": ["Another form lay within 0.15 eV of the lowest, and could fall below it under strain.", "Another path's top lay within 0.15 eV of this saddle, and could come lower under strain."], "host_crystal": {"space_group": "Fm-3m", "a_b_c_Å": {"PBEsol": [4.552, 4.552, 4.552], "r²SCAN": [4.586, 4.586, 4.586], "RPBE": [4.619, 4.619, 4.619]}, "volume_per_atom_Å3": {"PBEsol": 11.79, "r²SCAN": 12.06, "RPBE": 12.32}, "bulk_modulus_GPa": {"PBEsol": 269, "r²SCAN": 262, "RPBE": 237}, "elastic_constants_in_PBEsol_GPa": {"C11": 582, "C12": 112, "C44": 124}}, "lowest_form": {"structure_in_PBEsol": {"point_group_within_0.04_Å": "4mm", "in_words": "One In has 6 N at 2.21 to 2.30 Å, and lies on a site of Zr, which in the perfect crystal has 6 neighbours at a mean 2.28 Å. A site of Zr, which in the perfect crystal has 6 neighbours at a mean 2.28 Å, is empty, with 6 N at 2.34 to 2.36 Å from its middle.", "nearest_atoms_Å": ["In 0.00 0.00 -2.27", "N 0.00 0.00 -0.06", "N 0.00 0.00 -4.55", "N 2.30 0.00 -2.28", "N 0.00 -2.30 -2.28", "N 0.00 2.30 -2.28", "N -2.30 0.00 -2.28", "N -2.35 0.00 2.27", "N 0.00 2.35 2.27", "N 0.00 -2.35 2.27", "N 0.00 0.00 4.63", "N 2.35 0.00 2.27"]}, "Bader_charges_and_volumes_in_PBEsol": "In +1.48 e and 11.9 Å³; the perfect host's N -1.87 e and 12.0 Å³; the perfect host's Zr +1.87 e and 11.6 Å³", "elastic_dipole_eV": {"PBEsol": [-1.5, -1.5, -3.3, 0.0, 0.0, 0.0], "r²SCAN": [-2.0, -2.0, -3.6, 0.0, 0.0, 0.0], "RPBE": [-0.7, -0.7, -2.4, 0.0, 0.0, 0.0]}, "relaxation_volume_Å3": {"PBEsol": -1.2, "r²SCAN": -1.6, "RPBE": -0.9}}, "saddle": {"structure_in_PBEsol": {"point_group_within_0.04_Å": "m", "in_words": "One In has 5 N at 2.15 to 2.36 Å, and lies 0.29 Å from a site of Zr, which in the perfect crystal has 6 neighbours at a mean 2.28 Å. One Zr lies between the sites, with 2 N at 2.00 to 2.01 Å and 2 N at 2.29 Å. A site of Zr, which in the perfect crystal has 6 neighbours at a mean 2.28 Å, is empty, with 6 N at 2.20 to 2.54 Å from its middle. A second has the same distances. The host's other largest moves are N by 0.38 Å.", "nearest_atoms_Å": ["In -0.95 -1.75 -0.95", "Zr 0.29 0.28 0.29", "N -1.05 0.90 -1.05", "N 1.67 0.79 1.67", "N -0.81 -3.89 -0.81", "N 1.38 -1.46 -0.71", "N -0.71 -1.46 1.38", "N -0.83 -1.53 -3.14", "N -3.14 -1.53 -0.83", "N -0.80 3.01 1.45", "N 1.45 3.01 -0.80", "N 3.80 0.73 -0.80", "N -0.80 0.73 3.80", "N 1.45 0.74 -3.16", "N -3.16 0.74 1.45"]}, "Bader_charges_and_volumes_in_PBEsol": "In +1.31 e and 12.3 Å³; Zr +1.98 e and 12.8 Å³", "elastic_dipole_eV": {"PBEsol": [13.3, 5.6, 13.3, -1.1, 10.3, -1.1], "r²SCAN": [12.8, 6.1, 12.8, -0.8, 10.2, -0.8], "RPBE": [13.6, 8.5, 13.6, -1.2, 9.4, -1.2]}, "relaxation_volume_Å3": {"PBEsol": 6.4, "r²SCAN": 6.4, "RPBE": 8.0}}, "hop": {"largest_moves_between_its_ends": "Zr by (2.2, 0.0, -2.2) Å", "barrier_eV": {"PBEsol": 4.46, "r²SCAN": 4.38, "RPBE": 4.04}, "migration_dipole_eV": {"PBEsol": [15.4, 7.7, 15.4, -1.1, 10.3, -1.1], "r²SCAN": [15.3, 8.6, 15.3, -0.8, 10.2, -0.8], "RPBE": [14.9, 9.8, 14.9, -1.2, 9.4, -1.2]}, "migration_volume_Å3": {"PBEsol": 7.6, "r²SCAN": 8.0, "RPBE": 8.9}, "slopes_of_the_barrier": {"meV_per_%_of_biaxial_strain": {"(0 0 1), (1 0 0)": {"PBEsol": -172, "r²SCAN": -174, "RPBE": -182}, "(0 1 0)": {"PBEsol": -278, "r²SCAN": -270, "RPBE": -255}}, "meV_per_%_of_strain_under_uniaxial_stress": {"[1 0 0], [0 0 1]": {"PBEsol": -117, "r²SCAN": -111, "RPBE": -105}, "[0 1 0]": {"PBEsol": -27, "r²SCAN": -32, "RPBE": -45}}}, "classical_rates_with_an_assumed_prefactor_of_1e13_per_s": {"at_400_°C": {"log10_of_hops_per_s": {"PBEsol": -20.4, "r²SCAN": -19.8, "RPBE": -17.2}, "factor_at_1_GPa_of_pressure": {"PBEsol": 0.44, "r²SCAN": 0.42, "RPBE": 0.38}, "range_of_the_methods_in_decades": 3.1}}}, "agreement_of_the_methods": "Each of the defect's volumes and slopes has 3 methods. Of the 7 that aren't close to zero, they agree on every sign, and their range is a median 14% of the largest size.", "series_in_PBEsol": {"hydrostatic_pressure": {"volume_change_%": [-1.5, 0.0, 1.5], "pressure_GPa": [4.17, 0.0, -3.89], "lowest_form": {"mean_distance_from_In_to_its_6_nearest_N_Å": [2.271, 2.283, 2.295], "mean_distance_from_an_empty_site_of_Zr_to_its_neighbours_Å": [2.328, 2.347, 2.366]}, "saddle": {"mean_distance_from_In_to_its_5_nearest_N_Å": [2.244, 2.258, 2.272], "mean_distance_from_an_empty_site_of_Zr_to_its_neighbours_less_any_that_has_left_its_site_Å": [2.347, 2.364, 2.381]}, "barrier_eV": [4.646, 4.456, 4.26]}, "biaxial_strain_on_(0 0 1)_unless_another_is_named": {"strain_%": [-2.0, -1.0, 0.0, 1.0, 2.0], "stress_GPa": [-14.84, -6.95, 0.0, 6.1, 11.43], "volume_change_per_unit_strain": 1.61, "lowest_form": {"plane": ["(0 1 0)", "(0 1 0)", null, "(0 0 1)", "(0 0 1)"], "mean_distance_from_In_to_its_6_nearest_N_Å": [2.261, 2.272, 2.283, 2.299, 2.315], "mean_distance_from_an_empty_site_of_Zr_to_its_neighbours_Å": [2.308, 2.328, 2.347, 2.368, 2.39]}, "saddle": {"plane": ["(0 0 1)", "(0 0 1)", null, "(0 1 0)", "(0 1 0)"], "mean_distance_from_In_to_its_5_nearest_N_Å": [2.242, 2.249, 2.258, 2.281, 2.306], "mean_distance_from_an_empty_site_of_Zr_to_its_neighbours_less_any_that_has_left_its_site_Å": [2.327, 2.346, 2.364, 2.383, 2.402]}, "barrier_eV": [4.674, 4.603, 4.456, 4.187, 3.912]}, "uniaxial_stress_along_[1 0 0]_unless_another_is_named": {"strain_%": [-1.0, 0.0, 1.0], "stress_GPa": [-5.77, 0.0, 5.15], "volume_change_per_unit_strain": 0.68, "lowest_form": {"direction": ["[0 0 1]", null, "[1 0 0]"], "mean_distance_from_In_to_its_6_nearest_N_Å": [2.28, 2.283, 2.29], "mean_distance_from_an_empty_site_of_Zr_to_its_neighbours_Å": [2.34, 2.347, 2.356]}, "saddle": {"direction": ["[0 1 0]", null, "[1 0 0]"], "mean_distance_from_In_to_its_5_nearest_N_Å": [2.259, 2.258, 2.268], "mean_distance_from_an_empty_site_of_Zr_to_its_neighbours_less_any_that_has_left_its_site_Å": [2.356, 2.364, 2.372]}, "barrier_eV": [4.472, 4.456, 4.336]}}, "run_times": ["PBEsol relaxation and search for lower states of the perfect supercell, in the DFT code (128 atoms): 78 s on 32 vCPUs (AMD EPYC).", "PBEsol relaxation and search for lower states, in the DFT code (127 atoms): 371 s on 32 vCPUs (AMD EPYC).", "PBEsol relaxations and searches for lower states under strain of the perfect supercell, in the DFT code, 6 runs (128 atoms): 150 to 630 s each on 32 vCPUs (AMD EPYC, Intel Xeon).", "PBEsol relaxations and searches for lower states under strain, in the DFT code, 3 runs (127 atoms): 642 to 2,150 s each on 32 vCPUs (AMD EPYC, Intel Xeon).", "PBEsol saddle search, in the DFT code (127 atoms): 648 s on 32 vCPUs (Intel Xeon).", "PBEsol saddle search and search for lower states, in the DFT code (127 atoms): 700 s on 32 vCPUs (AMD EPYC).", "PBEsol saddle searches and searches for lower states under strain, in the DFT code, 3 runs (127 atoms): 1,156 to 4,674 s each on 32 vCPUs (AMD EPYC, AMD EPYC 9755).", "r²SCAN relaxation and search for lower states of the perfect supercell, in the DFT code (128 atoms): 92 s on 32 vCPUs (AMD EPYC).", "r²SCAN relaxation and search for lower states, in the DFT code (127 atoms): 505 s on 32 vCPUs (AMD EPYC).", "r²SCAN saddle search and search for lower states, in the DFT code (127 atoms): 794 s on 32 vCPUs (AMD EPYC).", "RPBE relaxation and search for lower states of the perfect supercell, in the DFT code (128 atoms): 78 s on 32 vCPUs (Intel Xeon).", "RPBE relaxation and search for lower states, in the DFT code (127 atoms): 911 s on 32 vCPUs (Intel Xeon).", "RPBE saddle search and search for lower states, in the DFT code (127 atoms): 742 s on 32 vCPUs (Intel Xeon)."]}